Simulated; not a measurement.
{"formula": "La4SiSI2", "space_group": "P2/m", "property": "relaxed structure and formation energy", "method": {"name": "r²SCAN+rVV10", "program": "dft"}, "notes": ["A learned potential took the relaxation's first steps, and DFT finished it. No distortion of lower symmetry was looked for, except any that an order of spins or orbitals brings, so the crystal may be unstable against one.", "The values with spin–orbit coupling rest on a further run, with no atom moved. All the others leave it out.", "The hull is built from a list of measured and predicted phases of these elements, in the same method. Most of those were relaxed by a learned potential and then loosely by DFT, which in a few left the potential's cell as it was.", "The states at the Fermi level are averaged over about 0.1 eV.", "A label such as La1 counts that element's sites, in the structure's order.", "Our list of phases has no other structure of this formula, so none was compared."], "values": {"formation_energy_eV_per_atom": -1.554, "energy_above_hull_meV_per_atom": 3, "cohesive_energy_eV_per_atom": 5.02, "band_gap_eV": 0.0, "states_at_fermi_level_per_eV_per_atom": 0.39, "unenhanced_sommerfeld_coefficient_mJ_per_K2_per_mol_of_atoms": 0.92, "density_g_per_cm3": 5.77, "volume_Å3_per_atom": 31.26, "magnetic_order": "none", "formation_energy_with_spin_orbit_eV_per_atom": -1.547, "band_gap_with_spin_orbit_eV": 0.0, "states_at_fermi_level_with_spin_orbit_per_eV_per_atom": 0.39, "dimensions_of_bonding": 3, "is_polar": false, "nearest_neighbours_Å": {"La–S": 2.88, "La–Si": 2.93, "La–I": 3.41}, "neighbours": {"La1": "2 S at 2.90 Å, 1 Si at 2.93 Å, 3 I (1 at 3.41 and 2 at 3.45 Å) and 3 La (1 at 3.84 and 2 at 3.94 Å)", "La2": "1 S at 2.88 Å, 2 Si at 2.95 Å, 3 I (2 at 3.41 and 1 at 3.45 Å) and 3 La (2 at 3.94 and 1 at 3.98 Å)", "Si": "6 La (2 at 2.93 and 4 at 2.95 Å) [octahedron, angles 84 to 96°]", "S": "6 La (2 at 2.88 and 4 at 2.90 Å)", "I1": "6 La at 3.45 Å", "I2": "6 La at 3.41 Å"}, "lowest_mixture_of_other_formulas": [{"formula": "La6Si2SI3", "space_group": "C2/m", "share_of_atoms": 0.5, "formation_energy_eV_per_atom": -1.442, "structure_is_from": "Alexandria"}, {"formula": "La3SiI3", "space_group": "I4_132", "share_of_atoms": 0.292, "formation_energy_eV_per_atom": -1.457, "structure_is_from": "the Materials Project"}, {"formula": "LaS", "space_group": "Fm-3m", "share_of_atoms": 0.167, "formation_energy_eV_per_atom": -2.466, "structure_is_from": "the Materials Project"}, {"formula": "La", "share_of_atoms": 0.042}], "energy_above_that_mixture_meV_per_atom": 3}, "structure": {"cell": {"a": 7.412, "b": 4.34, "c": 8.174, "beta": 107.99}, "sites": [["La", "2m", 0.2734, 0, 0.8058], ["La", "2n", 0.2382, 0.5, 0.1978], ["Si", "1a", 0, 0, 0], ["S", "1e", 0.5, 0.5, 0], ["I", "1f", 0, 0.5, 0.5], ["I", "1g", 0.5, 0, 0.5]], "relaxed_in": "r²SCAN+rVV10", "before_relaxation": {"source": "a calculated one from the Alexandria database", "space_group": "P2/m", "cell": {"a": 7.437, "b": 4.356, "c": 8.218, "beta": 108.06}, "sites": [["La", "2m", 0.274, 0, 0.807], ["La", "2n", 0.2382, 0.5, 0.1967], ["Si", "1a", 0, 0, 0], ["S", "1e", 0.5, 0.5, 0], ["I", "1f", 0, 0.5, 0.5], ["I", "1g", 0.5, 0, 0.5]]}}, "notes_on_the_results": {"notes": ["Through its 2 S and 3 I, La1 shares edges with 8 La, and corners with 9 La (La–S/I–La 78 to 180°). Through its 1 S and 3 I, La2 shares edges with 5 La, and corners with 10 La (La–S/I–La 78 to 180°). That count leaves out Si.", "The formation energy is relative to double hcp La, diamond Si, orthorhombic S₈ and solid I₂.", "No lower state came from starting with parallel spins."], "on_the_method": {"known_error": "On compounds with a large volume per atom in our tests, it missed measured formation enthalpies by 0.06 eV per atom and volumes by 1.7% on average. Its competing phases and elements may have used any of our builds. Put on one zero, their energies agreed within 0.13 meV per atom in nine of ten, but about one magnetic run in fifty ended in another state."}}, "run_times": {"relaxation_and_ground_state": ["The learned potential PET-MAD, first guess at the structure, which DFT may not use (8 atoms): 11 s on 4 vCPUs (AMD EPYC).", "r²SCAN+rVV10 single point, 2 runs (8 atoms): 21 s (140 k-points, light settings) and 36 s (36 k-points, spin-polarised) on 4 vCPUs (Intel Xeon).", "r²SCAN+rVV10 single point, 3 runs (8 atoms): from 8 s (140 k-points, spin-polarised, light settings) to 14 s (360 k-points) on 16 vCPUs (Intel Xeon), summing to 35 s.", "r²SCAN+rVV10 relaxation (8 atoms, 144 k-points, 5 steps): 14 s on 16 vCPUs (Intel Xeon).", "r²SCAN+rVV10 single point with band energies (8 atoms, 200 k-points, bands at 261 k-points): 18 s on 16 vCPUs (Intel Xeon).", "r²SCAN+rVV10 single point with density of states (8 atoms, 80 k-points, 640-point k-mesh for the density of states): 11 s on 16 vCPUs (Intel Xeon).", "r²SCAN+rVV10+SOC single point with density of states (8 atoms, 80 k-points, 640-point k-mesh for the density of states): 47 s on 16 vCPUs (Intel Xeon).", "Together these used 38 vCPU-minutes."]}}